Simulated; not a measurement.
{"formula": "Rb2Y2TeSe3", "space_group": "P3m1", "property": "orbital make-up of the electronic states", "method": {"name": "r²SCAN+rVV10, with Löwdin's projections of the states", "program": "our DFT code", "known_error": "In our tests on 61 crystals, our DFT code and VASP agreed within 0.05 eV on a centre and 1 point on a share nine times in ten, but another choice of orbitals often changes a share by 10 to 60% of itself, and typically moves a centre by 0.1 eV, or by 0.3 for an early metal's d and 0.7 for a metal's p."}, "notes": ["Our DFT code projects the states on free atoms' orbitals, made orthogonal by Löwdin's method, and our own script averages over energy, so counts and shares are approximate.", "A shell's centre is the mean energy of the middle 80% of its filled states, over all its element's atoms, and its marks are the means around their 10% and 90% points. Its count includes its share of the bonds, so a formally empty shell has one too.", "Energies are from the valence-band top, and states are counted down to −17 eV. A shell may have gaps between its marks, so its centre is a mean and needn't be a level. Weight in a distant band can pull a mark far out, and the centre too.", "The shares of the highest filled and the lowest empty state are means over any states that are degenerate with them. Those within 0.3 eV can differ, since a flatter band nearby can outweigh that state.", "The rest of the states lies in shells that aren't named, such as most elements' outer s, or in no orbital, as between the atoms. Most metals' empty p shells aren't projected on, so their neighbours' counts and shares take in part of that weight.", "The d shell of Y is wide enough to take in part of the neighbours' states, so its weight in the filled states can be too high.", "These states are calculated without spin–orbit coupling, which would split Rb 4p, Se 4p and Te 5p.", "The remaining notes are on the crystal's structure and ground state.", "The gap in r²SCAN+rVV10 is typically 20 to 30% too narrow, by our tests.", "With spin–orbit coupling a gap in r²SCAN+rVV10 is usually too narrow, so it needn't be nearer the real one than the gap without."], "structure": {"cell": {"a": 4.261, "c": 16.127}, "sites": [["Rb", "1a", 0, 0, 0], ["Rb", "1b", "1/3", "2/3", 0.4853], ["Y", "1c", "2/3", "1/3", 0.2426], ["Y", "1c", "2/3", "1/3", 0.7581], ["Te", "1a", 0, 0, 0.6454], ["Se", "1a", 0, 0, 0.3379], ["Se", "1b", "1/3", "2/3", 0.1472], ["Se", "1b", "1/3", "2/3", 0.8523]], "relaxed_in": "r²SCAN+rVV10", "starting_structure": "a calculated one from the Open Quantum Materials Database"}, "values": {"filled_shells": {"Rb 4p": {"electrons_per_atom": 6.0, "centre_eV": -11.26, "lower_mark_eV": -11.6, "upper_mark_eV": -11.1}, "Y 4d": {"electrons_per_atom": 1.7, "centre_eV": null, "lower_mark_eV": null, "upper_mark_eV": -1.4}, "Te 5s": {"electrons_per_atom": 1.7, "centre_eV": -9.99, "lower_mark_eV": -10.7, "upper_mark_eV": -9.4}, "Te 5p": {"electrons_per_atom": 4.8, "centre_eV": -1.59, "lower_mark_eV": -2.9, "upper_mark_eV": -0.6}, "Se 4p": {"electrons_per_atom": 4.9, "centre_eV": -2.26, "lower_mark_eV": -3.3, "upper_mark_eV": -1.3}}, "shares_within_0.3_eV_of_the_valence_band_top_percent": {"Te 5p": 71, "Se 4p": 18, "Y 4d": 9, "the rest": 2}, "shares_within_0.3_eV_of_the_conduction_band_bottom_percent": {"Y 4d": 75, "Se 4p": 6, "Te 5p": 1, "the rest": 18}, "shares_of_the_highest_filled_state_percent": {"Te 5p": 72, "Se 4p": 22, "Y 4d": 5, "the rest": 2}, "shares_of_the_lowest_empty_state_percent": {"Y 4d": 76, "Se 4p": 5, "Te 5p": 1, "the rest": 19}}, "ground_state": {"method": "r²SCAN+rVV10", "program": "our DFT code", "energy_above_hull_meV_per_atom": 13, "magnetic_order": "none"}, "notes_on_the_results": {"notes": ["Part of Y 4d lies far down, among the s bands, which pull its lower mark down to −10.5 eV, and can pull its centre too, which comes out at −2.98 eV, so neither is given as a value.", "The highest energy at which Rb 4p holds most of the states is −10.88 eV, and the next band begins 0.65 eV above that."]}, "run_times": {"this_property": ["Our DFT code, r²SCAN+rVV10 single point with density of states (8 atoms, 147 k-points, 900-point k-mesh for the density of states): 44 s on 16 vCPUs (Intel Xeon)."]}}